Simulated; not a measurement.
{"property": "XPS core-level shifts at a defect", "host": "wurtzite GaN", "formula": "GaN", "space_group": "P6_3mc", "defect": "F on a site of N next to Sc on a site of Ga", "symbol": "F_N–Sc_Ga(0)", "charge": 0, "series": ["Core-level shifts of F in wurtzite GaN", "Core-level shifts of Sc in wurtzite GaN", "Core-level shifts of the host's atoms around a guest on a site of N next to Sc on a site of Ga in wurtzite GaN"], "method": "Every value is calculated by DFT, and not measured, in the plane-wave PAW program VASP 6.6.1. The cell has 156 sites, on a lattice from r²SCAN in our DFT code, with one mean-value k-point, a cutoff of 410 eV, a finer grid for the density than usual and the PAW files F, Ga_d_GW, N and Sc_sv. The start is the lowest state of this charge in an earlier search of many sites, shapes and spins, in r²SCAN and HSE06. Its relaxation is in the meta-GGA r²SCAN, as a closed shell. That state's bonds, charges and core levels are used to choose at most three atoms, within 5.5 Å of the defect. On that structure, r²SCAN, the screened hybrid HSE06 and the GGA PBEsol give each one's binding energy as the difference of two total energies (ΔSCF), without and with a whole core hole. Its electron leaves the cell, the valence electrons relax, and the atoms and the other core electrons are held. The hole has no spin, and there is no spin–orbit coupling. Such an energy holds a constant of the PAW file, so only its shift is given, from a reference in the same supercell. Our own code aligns each cell with the perfect one by its far atoms' core levels, and takes out the potential of a charged defect's images, as Kumagai and Oba's point charges (Phys. Rev. B 89, 195205) in the crystal's calculated static permittivity. Bader charges are from critic2, with the smooth valence density summed in the whole density's basins, so they can differ from all-electron ones. The warm-ups start from neutral atoms' density, which in a charged cell draws a harmless warning from VASP's mixer (BRMIX).", "definitions": "A positive shift is to a higher binding energy. It's that between two peaks of one sample, with one Fermi level, in the limit of few defects. A defect that moves the Fermi level also moves all the peaks together, which isn't counted. A charged defect's own potential is counted, with no screening by free carriers or by a nearby defect of the other sign. The initial-state part is from the Kohn–Sham core level in the ground state, and the screening part is the rest, which is negative where the electrons screen the hole better than at the reference. The final state is the one that an SCF with a closed shell reached, and there are no satellites, widths or intensities. Few atoms lie beside a dilute defect, so a shift doesn't show that its peak could be seen. A small v is a vacancy.", "lab_check": "This method missed its lab check, whose mark was a mean miss of 25%. On 36 shifts of a host's atom with one or two known bonds changed, r²SCAN's mean miss was 0.63 eV, or 56% of the measured shifts' mean size (59% in HSE06 and 52% in PBEsol). Of the 34 that were measured at 0.3 eV or more, it gave 33 the right sign and 1 almost no shift, but it gave the smaller shift of Si–H in silicon the wrong sign. All are lines of O, C, Si, Ge or As, so no metal's line was checked, and none was measured at a lone defect in a bulk crystal. They are of the same bond at a surface, at an interface or in a film, where its strain, screening and charge differ. Our shift was too large in 13 of the 14 where our defect was charged (mostly O–H), and too small in 15 of the 22 where it was neutral. On 6 shifts between two forms of a guest, mostly in heavily doped or implanted samples, r²SCAN's mean miss was 2.55 eV (89%), with every sign right. Most of that miss is from two shifts in SiO₂ between forms of opposite charge, which it made about 2.5 times too large.", "known_error": "In our tests in r²SCAN, a cell about twice as large moved 35 shifts at 16 charged defects by a mean 0.02 eV (1.5% of their mean size) and at most 0.08, and 12 shifts at 6 neutral ones by a mean 0.04 eV (6%) and at most 0.15, at a deep defect in silicon. A cutoff of 600 eV with harder PAW files for the light elements moved 20 shifts by a mean 0.01 eV (0.7%). Like atoms' core levels in the perfect cells differ by up to 0.04 eV, and mostly by under 0.01, so a shift of under 0.1 eV means little. Searching 61 defects again, with three times the random moves, found a lower state at 7 of their 183 stable charges (4%).", "lines": [{"line": "F 1s", "atom": "F1", "which": "the defect's own F", "neighbours_in_r²SCAN": "2 Ga at 1.92 to 2.13 Å and 1 Sc at 2.05 Å", "Bader_charge_in_r²SCAN_e": -0.85, "against": "the line of F_N(+2) in the same crystal", "shift_eV": {"r²SCAN": -1.67, "HSE06": -1.72, "PBEsol": -1.54}, "agreement_between_methods": "The three methods agree on the sign. They span 0.18 eV, or 11% of their mean size.", "parts_in_r²SCAN_eV": {"initial_state": -1.95, "screening": 0.28}, "alignment_and_images_included_in_r²SCAN_eV": -0.64, "reference_sites_in_r²SCAN": [{"neighbours": "4 Ga at 2.19 to 2.28 Å", "Bader_charge_e": -0.83}]}, {"line": "Sc 2p", "atom": "Sc2", "which": "the defect's own Sc", "neighbours_in_r²SCAN": "3 N at 2.04 to 2.09 Å and 1 F at 2.05 Å", "Bader_charge_in_r²SCAN_e": 1.87, "against": "the line of Sc_Ga(0) in the same crystal", "shift_eV": {"r²SCAN": 0.12, "HSE06": 0.08, "PBEsol": 0.11}, "agreement_between_methods": "The three methods don't settle the sign, as at least one is within 0.1 eV of zero. They span 0.04 eV, or 39% of their mean size.", "parts_in_r²SCAN_eV": {"initial_state": 0.55, "screening": -0.43}, "alignment_and_images_included_in_r²SCAN_eV": 0.0, "reference_sites_in_r²SCAN": [{"neighbours": "4 N at 2.06 to 2.07 Å", "Bader_charge_e": 1.87}]}, {"line": "N 1s", "atom": "N8", "which": "the N whose bonds the defect changes most, or one of several such, which is on or near a site of its own, 2.1 Å from the nearest part of the defect", "neighbours_in_r²SCAN": "3 Ga at 1.91 to 1.95 Å and 1 Sc at 2.09 Å", "Bader_charge_in_r²SCAN_e": -1.64, "against": "the line of N in the perfect crystal", "shift_eV": {"r²SCAN": -0.46, "HSE06": -0.46, "PBEsol": -0.44}, "agreement_between_methods": "The three methods agree on the sign. They span 0.02 eV, or 4% of their mean size.", "parts_in_r²SCAN_eV": {"initial_state": -0.46, "screening": 0.0}, "alignment_and_images_included_in_r²SCAN_eV": 0.01, "reference_sites_in_r²SCAN": [{"neighbours": "4 Ga at 1.95 Å", "Bader_charge_e": -1.61}]}], "structure_in_r²SCAN": {"shape": "One F lies between the sites, with 2 Ga at 1.92 to 2.13 Å and 1 Sc at 2.05 Å. One Sc lies on a 4-fold site of Ga, with 3 N at 2.04 to 2.09 Å and 1 F at 2.05 Å. A 4-fold site of N is empty, 1.19 Å from the F and 1.86 Å from the Sc. Those two atoms are 2.05 Å apart.", "largest_force_eV_per_Å": 0.04, "triplet_above_the_closed_shell_at_this_structure_and_k_point_eV": 1.9, "nearest_and_most_shifted_atoms": {"columns": "atom, x, y and z (Å from the defect's middle), Bader charge (e), and initial-state shift (eV; F 1s, Ga 2p, N 1s and Sc 2p) from its own site in the perfect crystal, or for one of the defect's own atoms from its reference", "rows": ["F1 0.575 0.283 -0.674 -0.85 -1.95", "Sc2 -0.305 -1.020 0.646 +1.87 +0.55", "Ga3 -1.680 1.622 0.722 +0.77 -0.27", "Ga4 -0.235 0.722 -2.360 +1.66 +0.59", "Ga5 1.303 1.716 0.730 +1.45 +0.49", "N6 -1.932 -2.060 -0.021 -1.66 -0.31", "N7 -0.268 -1.096 2.702 -1.67 -0.35", "N8 1.380 -2.088 0.022 -1.64 -0.46", "N9 2.923 0.772 0.065 -1.59 -0.03", "N10 1.371 1.701 -2.673 -1.61 +0.00", "N11 -0.288 -1.169 -2.652 -1.62 +0.06", "Ga12 2.905 0.753 -1.906 +1.63 +0.06", "Ga13 1.329 -2.036 -1.927 +1.62 +0.03", "Ga14 2.930 -1.100 0.664 +1.60 +0.02", "N15 -3.407 0.748 0.044 -1.60 -0.06", "Ga16 -3.476 -1.092 0.665 +1.60 +0.00", "N17 -1.862 1.659 -2.592 -1.61 +0.29", "N18 -1.894 1.683 2.708 -1.62 -0.33"]}, "references": {"F_N(+2)": "One F lies on a 4-fold site of N, with 4 Ga at 2.19 to 2.28 Å.", "Sc_Ga(0)": "One Sc lies on a 4-fold site of Ga, with 4 N at 2.06 to 2.07 Å."}, "primitive_cell_Å": ["3.1839 0.0000 0.0000", "-1.5920 2.7574 0.0000", "0.0000 0.0000 5.1846"], "supercell_matrix": [[3, -1, 1], [-2, -3, 2], [1, -2, -2]], "nearest_image_Å": 12.6}, "run_times": ["r²SCAN relaxation in VASP, with core levels and a triplet's single point, 3 runs (156 atoms): 599 to 1,129 s each on 16 vCPUs (AMD EPYC, Intel Xeon).", "r²SCAN relaxation of the perfect cell in VASP, with core levels (156 atoms): 701 s on 16 vCPUs (AMD EPYC).", "r²SCAN single point in VASP, and its Bader charges in critic2, 4 runs (156 atoms): 527 to 791 s each on 16 vCPUs (AMD EPYC, Intel Xeon).", "r²SCAN single points without a core hole and with each, in VASP, from a semilocal warm-up, 4 runs (156 atoms): 970 to 3,024 s each on 16 vCPUs (AMD EPYC, Intel Xeon).", "HSE06 single point without a core hole, in VASP, from a semilocal warm-up, 4 runs (156 atoms): 1,900 to 3,532 s each on 16 vCPUs (AMD EPYC, Intel Xeon).", "HSE06 single point with a core hole, in VASP, from a semilocal warm-up, 6 runs (156 atoms): 1,786 to 5,652 s each on 16 vCPUs (AMD EPYC, Intel Xeon).", "PBEsol single points without a core hole and with each, in VASP, from a semilocal warm-up, 4 runs (156 atoms): 486 to 1,891 s each on 16 vCPUs (AMD EPYC).", "PBEsol single point without a core hole, in VASP, from a semilocal warm-up (156 atoms): 181 s on 16 vCPUs (Intel Xeon)."]}